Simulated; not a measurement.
{"formula": "BaCu3GaS4", "space_group": "P3_221", "property": "band gap", "method": {"name": "HSE06, without phonons or spin–orbit coupling, but for the values that name the coupling", "program": "dft", "known_error": "In our tests on 80 compounds of Cu or Ag, HSE06 missed the measured gap by 0.35 eV on average, and was usually too narrow."}, "structure": {"cell": {"a": 6.316, "c": 15.539}, "sites": [["Ba", "3a", 0.4603, 0, "2/3"], ["Cu", "3b", 0.7879, 0, "1/6"], ["Cu", "6c", 0.0693, 0.4518, 0.5833], ["Ga", "3b", 0.2813, 0, "1/6"], ["S", "6c", 0.0393, 0.5387, 0.9441], ["S", "6c", 0.1137, 0.7904, 0.5017]], "relaxed_in": "r²SCAN", "starting_structure": "a calculated one from the Open Quantum Materials Database"}, "values": {"band_gap_eV": 2.36, "gap_type": "direct", "valence_top_at": "Γ", "conduction_bottom_at": "Γ", "least_direct_gap_eV": 2.36, "band_gap_with_spin_orbit_eV": 2.35}, "measured": ["Measured: band gap 2.2 eV (UV-vis diffuse reflectance)."], "ground_state": {"method": "r²SCAN", "program": "dft", "energy_above_hull_meV_per_atom": 8, "band_gap_eV": 1.48, "magnetic_order": "none"}, "notes_on_the_results": {"notes": ["The gap with spin–orbit coupling is HSE06's, less the 0.01 eV that the coupling takes from the gap in r²SCAN on this structure."]}, "run_times": {"this_property": ["HSE06 single point with band energies (27 atoms, 36 k-points, bands at 3 k-points): 88 s on 32 vCPUs (AMD EPYC).", "r²SCAN+SOC single point with band energies (27 atoms, 36 k-points, with a search for the band edges over many further k-points): 2.2 min on 16 vCPUs (AMD EPYC).", "Together these used 83 vCPU-minutes.", "Of these, the runs added for a study of the band edges with spin–orbit coupling (methods run: r²SCAN+SOC) used 36 vCPU-minutes.", "A calculation may also rest on runs that weren't added for it."]}}